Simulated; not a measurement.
{"material": "Ca5Au2", "space_group": "C2/c (15)", "method": "Plane-wave PAW DFT in our DFT code, on a perfect, fully ordered crystal, which may really be disordered, or stable only at another pressure or temperature. The main method, r²SCAN, relaxed it at 0 K within its space group, and searched its primitive cell for a lower electronic or magnetic state. Its Fermi surface is in r²SCAN, PBEsol, LAK (the meta-GGA of Lebeda, Aschebrock and Kümmel), HSE06 and r²SCAN with spin–orbit coupling, all from that structure and any moments, with no further search. Spin–orbit coupling is left out unless it's named. The interpolated bands were cut into sheets at a row of energies, for a thermal mean at 295 K, and Chambers's formula was summed over the electrons' semiclassical orbits on them, without magnetic breakdown. Except in any section on phonons, the scattering isn't calculated. Every state is assumed to have either the same mean free path λ or the same relaxation time, whose size then cancels from the weak-field Hall coefficient. In r²SCAN, PBEsol, LAK, HSE06 and r²SCAN with spin–orbit coupling the sheets are the program's coarser ones, since the run with the usual ones failed. The Hall tensors for assumed scattering in r²SCAN, PBEsol, LAK, HSE06 and r²SCAN with spin–orbit coupling, at 295 K, and any bands' parts of them, come instead from further runs, in which our own code summed the weak-field limit of Chambers's formula over the sheets' triangles, with no orbits. Those sheets were cut at the usual accuracy, though in PBEsol, LAK and HSE06 without the program's optional refinement.", "definitions": "The Hall tensor R is that of E = (R B) × J, and is negative for electrons. Its mean is a third of its trace. The Hall density is 1/|eR|, from that mean, and counts the carriers only for a single round pocket. ρλ is the resistivity times an equal path, and its mean is that of the mean conductivity. The Hall mobility is the size of the mean R over the mean resistivity, so in an anisotropic metal it mixes directions. It's left out where the anisotropy is extreme, or puts it above the mobility for every choice of axes. The ballistic conductance is per area of the named plane. x lies along a, y in the plane of a and b, and z at right angles to both.", "tests": "Our tests, as shares of a Hall tensor's largest component (or of 0.5e-10 m³/C, if that is more), for assumed scattering: in the main method, finer meshes and sheets moved about 4,000 metals' tensors at 0 K by a median 0.3%, about one in 100 by over 10%, and the worst by 56%. Our own sum over the triangles stands in for the orbits where the usual sheets failed, where ρλ differs over tenfold between directions, or where the tensors at 0 and 295 K lie very far apart. In PBEsol, VASP with BoltzTraP2 repeated 131 cells of up to 8 atoms within a median 2.5% for equal paths and 5% for equal times, though a tenth were over about 20% off, and the worst 73%. The finer settings moved the mean transverse magnetoresistance at 100 T nm by a median 0.3% of itself and up to 20%, where it's over 0.001%. HSE06's k-mesh is twice as coarse as the others', and neither it nor the phonons' meshes were tested.", "lab_check": "Our Hall coefficients missed their lab check, which was fixed beforehand for equal paths. In 15 nonmagnetic compounds at room temperature, two of them silicides and none an aluminide, the main method's differed from the measured ones by a median 59%, with one sign wrong, and 5 of 14 elements' signs were wrong too. For equal times the compounds' differed by 57%, with no sign wrong. With the phonons' own scattering they differed by 39%, with no sign wrong, in the 14 that gave a value. Most of the measurements are of films or were read off figures, and three doubtful ones were left out. Other studies of three of our worst misses, which we looked for only afterwards, differ from those used by up to tenfold and lie nearer to ours, so these figures may overstate our errors up to twofold.", "series": ["The Au–Ca system: Hall coefficients", "Crystals in C2/c with 2+4+4 Ca and 4 X in the primitive cell: Hall coefficients"], "doubts": ["Some of these results are doubtful; see the notes after them."], "with_the_phonons'_scattering": "Its phonons weren't calculated, so its stability is unchecked too.", "Hall_coefficient_at_295_K_for_assumed_scattering_1e-10_m3_C": {"r²SCAN": {"equal_mean_free_paths": {"xx": -0.03, "xz": 1.64, "yy": 2.62, "zx": 1.59, "zz": -2.82, "mean": -0.077}, "equal_relaxation_times": {"xx": -0.838, "xz": 1.99, "yy": 1.57, "zx": 1.93, "zz": -2.14, "mean": -0.469}}, "PBEsol": {"equal_mean_free_paths": {"xx": 1.25, "xz": 1.56, "yy": 4.13, "zx": 1.5, "zz": -0.55, "mean": 1.61}, "equal_relaxation_times": {"xx": -0.228, "xz": 1.5, "yy": 2.07, "zx": 1.44, "zz": -1.72, "mean": 0.041}}, "LAK": {"equal_mean_free_paths": {"xx": -0.253, "xz": 1.15, "yy": 1.89, "zx": 1.18, "zz": -3.18, "mean": -0.514}, "equal_relaxation_times": {"xx": -1.09, "xz": 1.67, "yy": 0.949, "zx": 1.59, "zz": -2.48, "mean": -0.875}}, "HSE06": {"equal_mean_free_paths": {"xx": -1.27, "xz": 2.18, "yy": 0.791, "zx": 2.1, "zz": -3.91, "mean": -1.46}, "equal_relaxation_times": {"xx": -1.45, "xz": 2.23, "yy": 0.178, "zx": 2.21, "zz": -2.83, "mean": -1.37}}, "r²SCAN with spin–orbit coupling": {"equal_mean_free_paths": {"xx": -0.227, "xz": 2.37, "yy": 3.29, "zx": 2.36, "zz": -3.41, "mean": -0.114}, "equal_relaxation_times": {"xx": -0.875, "xz": 2.57, "yy": 2.4, "zx": 2.66, "zz": -3.19, "mean": -0.554}}}, "its_mean_for_equal_paths": {"sign": "The methods disagree on its sign.", "range_across_methods_1e-10_m3_C": 3.07, "as_percent_of_their_mean_size": 410.0}, "from_that_mean": {"PBEsol": {"sign": "as of holes", "Hall_density_1e22_per_cm3": 3.88, "Hall_density_per_atom": 1.23, "Hall_mobility_for_each_nm_of_path_cm2_V_s": 0.702}, "LAK": {"sign": "as of electrons", "Hall_density_1e22_per_cm3": 12.1, "Hall_density_per_atom": 3.85, "Hall_mobility_for_each_nm_of_path_cm2_V_s": 0.24}, "HSE06": {"sign": "as of electrons", "Hall_density_1e22_per_cm3": 4.26, "Hall_density_per_atom": 1.35, "Hall_mobility_for_each_nm_of_path_cm2_V_s": 0.707}}, "by_band_in_r²SCAN_for_equal_paths": {"about": "The bands near the Fermi level, upwards in energy, but for those with next to no part. Two that a screw axis sticks together on a face of the zone count as one.", "bands": [{"percent_of_the_conductivity": 8.8, "part_of_the_mean_Hall_coefficient_1e-10_m3_C": 2.79}, {"percent_of_the_conductivity": 42.6, "part_of_the_mean_Hall_coefficient_1e-10_m3_C": 2.54}, {"percent_of_the_conductivity": 38.4, "part_of_the_mean_Hall_coefficient_1e-10_m3_C": -2.99}, {"percent_of_the_conductivity": 10.2, "part_of_the_mean_Hall_coefficient_1e-10_m3_C": -2.4}, {"percent_of_the_conductivity": 0.0, "part_of_the_mean_Hall_coefficient_1e-10_m3_C": -0.03}]}, "magnetoresistance": {"about": "The rise of the resistivity in a field, in % and to no finer than 0.001, for equal paths. It depends only on the field times the path. A mean is over fields and currents along x, y and z. These values have no lab check.", "transverse_mean": {"r²SCAN": {"100 T nm": 4.7, "1000 T nm": 93.0}, "PBEsol": {"100 T nm": 4.4, "1000 T nm": 90.0}, "LAK": {"100 T nm": 5.0, "1000 T nm": 96.0}, "HSE06": {"100 T nm": 5.4, "1000 T nm": 98.0}, "r²SCAN with spin–orbit coupling": {"100 T nm": 3.8, "1000 T nm": 84.0}}, "longitudinal_mean": {"r²SCAN": {"100 T nm": 3.0, "1000 T nm": 48.0}, "PBEsol": {"100 T nm": 2.9, "1000 T nm": 46.0}, "LAK": {"100 T nm": 3.0, "1000 T nm": 48.0}, "HSE06": {"100 T nm": 3.6, "1000 T nm": 52.0}, "r²SCAN with spin–orbit coupling": {"100 T nm": 2.3, "1000 T nm": 43.0}}, "in_r²SCAN_at_100_T_nm": {"field along x": {"current along x": 2.8, "current along y": 4.2, "current along z": 4.3}, "field along y": {"current along x": 5.2, "current along y": 2.8, "current along z": 4.8}, "field along z": {"current along x": 5.5, "current along y": 4.4, "current along z": 3.4}}}, "Fermi_surface": {"r²SCAN": {"rho_lambda_1e-16_ohm_m2": {"xx": 22.7, "xz": -0.448, "yy": 19.6, "zx": -0.448, "zz": 24.1, "mean": 22.0}, "mean_speed_1e5_m_s": 3.97, "ballistic_conductance_1e15_S_m2": {"(001)": 0.32, "(100)": 0.329, "(010)": 0.363, "(110)": 0.361, "(101)": 0.328, "(011)": 0.346, "(111)": 0.345}}, "PBEsol": {"rho_lambda_1e-16_ohm_m2": {"xx": 23.7, "xz": -0.0187, "yy": 20.4, "zx": -0.0187, "zz": 25.2, "mean": 22.9}, "mean_speed_1e5_m_s": 3.69, "ballistic_conductance_1e15_S_m2": {"(001)": 0.305, "(100)": 0.314, "(010)": 0.348, "(110)": 0.346, "(101)": 0.31, "(011)": 0.334, "(111)": 0.331}}, "LAK": {"rho_lambda_1e-16_ohm_m2": {"xx": 21.9, "xz": -0.877, "yy": 19.2, "zx": -0.877, "zz": 23.9, "mean": 21.5}, "mean_speed_1e5_m_s": 4.09, "ballistic_conductance_1e15_S_m2": {"(001)": 0.328, "(100)": 0.342, "(010)": 0.372, "(110)": 0.37, "(101)": 0.338, "(011)": 0.353, "(111)": 0.354}}, "HSE06": {"rho_lambda_1e-16_ohm_m2": {"xx": 21.4, "xz": -0.0352, "yy": 18.6, "zx": -0.0352, "zz": 22.5, "mean": 20.7}, "mean_speed_1e5_m_s": 4.98, "ballistic_conductance_1e15_S_m2": {"(001)": 0.344, "(100)": 0.348, "(010)": 0.388, "(110)": 0.383, "(101)": 0.349, "(011)": 0.367, "(111)": 0.364}}, "r²SCAN with spin–orbit coupling": {"rho_lambda_1e-16_ohm_m2": {"xx": 26.4, "xz": -0.486, "yy": 21.4, "zx": -0.486, "zz": 27.1, "mean": 24.7}, "mean_speed_1e5_m_s": 3.37, "ballistic_conductance_1e15_S_m2": {"(001)": 0.284, "(100)": 0.289, "(010)": 0.33, "(110)": 0.326, "(101)": 0.29, "(011)": 0.313, "(111)": 0.31}}}, "at_0_K": {"Hall_coefficient_1e-10_m3_C": {"r²SCAN": {"equal_mean_free_paths": {"xx": -0.872, "xz": 2.01, "yy": 2.92, "zx": 1.99, "zz": -3.08, "mean": -0.344}, "equal_relaxation_times": {"xx": -1.06, "xz": 2.09, "yy": 2.07, "zx": 2.04, "zz": -1.88, "mean": -0.291}}}, "largest_change_of_a_component_with_finer_meshes_and_sheets_in_r²SCAN": {"equal_mean_free_paths": {"1e-10_m3_C": 0.007, "percent_of_the_largest_component": 0.2}, "equal_relaxation_times": {"1e-10_m3_C": 0.012, "percent_of_the_largest_component": 0.6}}}, "copper_calculated_likewise": {"Hall_coefficient_at_295_K_1e-10_m3_C": {"with_the_phonons'_scattering": {"r²SCAN": -0.399, "PBEsol": -0.389, "RPBE": -0.477}, "equal_mean_free_paths": {"r²SCAN": -0.357, "PBEsol": -0.358, "LAK": -0.35, "HSE06": -0.375}, "equal_relaxation_times": {"r²SCAN": -0.452, "PBEsol": -0.453, "LAK": -0.444, "HSE06": -0.472}}, "transverse_magnetoresistance_at_100_T_nm_percent": {"r²SCAN": 0.027, "PBEsol": 0.027, "LAK": 0.027, "HSE06": 0.028}}, "structure_in_r²SCAN": {"conventional_cell": {"lengths_A": [16.8361, 6.896, 7.7133], "angles_deg": [90.0, 97.64, 90.0]}, "primitive_vectors_A": [[8.418, -3.448, 0.0], [8.418, 3.448, 0.0], [-1.0249, 0.0, 7.645]], "fractional_sites": [["Ca", 0.9253, 0.0747, 0.25], ["Ca", 0.0747, 0.9253, 0.75], ["Ca", 0.6969, 0.4854, 0.9208], ["Ca", 0.5146, 0.3031, 0.5792], ["Ca", 0.3031, 0.5146, 0.0792], ["Ca", 0.4854, 0.6969, 0.4208], ["Ca", 0.1385, 0.297, 0.3167], ["Ca", 0.703, 0.8615, 0.1833], ["Ca", 0.8615, 0.703, 0.6833], ["Ca", 0.297, 0.1385, 0.8167], ["Au", 0.9023, 0.3188, 0.5813], ["Au", 0.6812, 0.0977, 0.9187], ["Au", 0.0977, 0.6812, 0.4187], ["Au", 0.3188, 0.9023, 0.0813]]}, "notes_on_the_results": {"doubts": ["In HSE06 the program warned of a possible lower state, with a gap or unpaired spins, though true metals can get that warning too. None was searched for.", "In r²SCAN its bands' parts of the mean Hall coefficient for equal paths nearly cancel, so unequal scattering could change even its sign."]}, "run_times": ["relaxation of the crystal in our DFT code, with no result as it ran out of memory: 1,345 s on 32 vCPUs (Intel Xeon).", "r²SCAN relaxation of the crystal, with a search for lower electronic states, in our DFT code (14 atoms): 1,759 s on 60 vCPUs (Intel Xeon).", "r²SCAN Fermi sheets at 295 K, with their orbits in a magnetic field, in our DFT code, in which at least one calculation stopped for want of memory: 247 s on 16 vCPUs (AMD EPYC).", "r²SCAN Fermi sheets at 295 K, with their orbits in a magnetic field, in our DFT code (14 atoms): 286 s on 16 vCPUs (Intel Xeon).", "r²SCAN Fermi sheets at 0 K, with their orbits in a magnetic field, in our DFT code, 2 runs (14 atoms): 156 to 185 s each on 16 vCPUs (AMD EPYC, Intel Xeon).", "PBEsol Fermi sheets at 295 K, with their orbits in a magnetic field, in our DFT code, in which at least one calculation stopped for want of memory: 303 s on 16 vCPUs (Intel Xeon).", "PBEsol Fermi sheets at 295 K, with their orbits in a magnetic field, in our DFT code (14 atoms): 112 s on 16 vCPUs (AMD EPYC).", "LAK Fermi sheets at 295 K, with their orbits in a magnetic field, in our DFT code, in which at least one calculation stopped for want of memory: 218 s on 16 vCPUs (AMD EPYC).", "LAK Fermi sheets at 295 K, with their orbits in a magnetic field, in our DFT code (14 atoms): 201 s on 16 vCPUs (Intel Xeon).", "HSE06 Fermi sheets at 295 K, with their orbits in a magnetic field, in our DFT code, in which at least one calculation stopped for want of memory: 380 s on 16 vCPUs (AMD EPYC).", "HSE06 Fermi sheets at 295 K, with their orbits in a magnetic field, in our DFT code (14 atoms): 154 s on 16 vCPUs (AMD EPYC).", "r²SCAN with spin–orbit coupling Fermi sheets at 295 K, with their orbits in a magnetic field, in our DFT code, in which at least one calculation stopped for want of memory: 755 s on 16 vCPUs (AMD EPYC).", "r²SCAN with spin–orbit coupling Fermi sheets at 295 K, with their orbits in a magnetic field, in our DFT code (14 atoms): 453 s on 16 vCPUs (AMD EPYC 9755).", "r²SCAN Fermi sheets at 295 K, for the sum over their triangles, in our DFT code (14 atoms): 614 s on 16 vCPUs (AMD EPYC).", "PBEsol Fermi sheets at 295 K, for the sum over their triangles, in our DFT code (14 atoms): 116 s on 16 vCPUs (AMD EPYC).", "LAK Fermi sheets at 295 K, for the sum over their triangles, in our DFT code (14 atoms): 301 s on 16 vCPUs (Intel Xeon).", "HSE06 Fermi sheets at 295 K, for the sum over their triangles, in our DFT code (14 atoms): 240 s on 16 vCPUs (AMD EPYC).", "r²SCAN with spin–orbit coupling Fermi sheets at 295 K, for the sum over their triangles, in our DFT code (14 atoms): 248 s on 16 vCPUs (AMD EPYC).", "r²SCAN with spin–orbit coupling Fermi sheets at 295 K, for the sum over their triangles, in our DFT code, in which at least one calculation stopped for want of memory (14 atoms): 690 s on 16 vCPUs (Intel Xeon).", "r²SCAN with spin–orbit coupling Fermi sheets at 295 K, for the sum over their triangles, in our DFT code (14 atoms): 2,177 s on 32 vCPUs (Intel Xeon)."]}